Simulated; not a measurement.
{"formula": "V2FeRh3", "space_group": "Cmmm", "property": "magnetic ground state among collinear orders", "method": {"name": "r²SCAN", "program": "dft", "known_error": "On metals of V to Ni other than oxides and halides in our tests, it told rightly whether a magnet has a net moment or is an antiferromagnet in 82 of 96, made strong magnets' net moments 14% too large on average, and gave moments to 13 of 22 that have no magnetic order. Its competing phases and elements may have used any of our builds. Put on one zero, their energies agreed within 0.13 meV per atom in nine of ten, but about one magnetic run in fifty ended in another state."}, "notes": ["The moments are spins alone, and a site's is that within a sphere whose radius is about 0.4 of its atom's shortest bond.", "A label such as Rh1 counts that element's sites, in the structure's order.", "Moments that are too large can reverse the polarisation's sign, as they do in iron.", "In our tests r²SCAN made most magnetic metals' net moments too large, a few by over half. A weak moment can be several times too large, and even a large one may not be real."], "caution": "Some of these results are doubtful; see the notes after them.", "values": {"magnetic_order": "ferrimagnetic", "kind_of_order_is_decided_in_this_method": true, "net_moment_μB_per_formula_unit": 0.59, "magnetisation_T": 0.086, "site_moments_μB": {"V": -1.25, "Fe": 2.99, "Rh1": 0.26, "Rh2": 0.17}, "spin_polarisation_at_fermi_level_percent": -38, "list_of_orders": [{"order": "the ground state's order (spins opposed in all of the Fe–V pairs at 2.69 Å, none of the V–V pairs at 2.80 Å, none at 3.59 Å and all of the Fe–V pairs at 3.92 Å)", "energy_meV_per_magnetic_atom": 0}, {"order": "spins opposed in all of the Fe–V pairs at 2.69 Å, all of the V–V pairs at 2.80 Å, none at 3.59 Å and none of the Fe–V pairs at 3.92 Å", "energy_meV_per_magnetic_atom": 50}, {"order": "spins opposed in all of the Fe–V pairs at 2.69 Å, none of the V–V pairs at 2.80 Å, all at 3.59 Å and all of the Fe–V pairs at 3.92 Å (1.0 μB on V)", "energy_meV_per_magnetic_atom": 80}]}, "structure": {"cell": {"a": 3.846, "b": 11.604, "c": 3.59}, "sites": [["V", "4i", 0, 0.3378, 0], ["Fe", "2a", 0, 0, 0], ["Rh", "2c", 0.5, 0, 0.5], ["Rh", "4j", 0, 0.1667, 0.5]], "relaxed_in": "r²SCAN", "starting_structure": "a calculated one from the Alexandria database"}, "ground_state": {"method": "r²SCAN", "program": "dft", "energy_above_hull_meV_per_atom": 0}, "notes_on_the_results": {"notes": ["By their coarse meshes of k-points, the list's energies can be several meV off.", "The polarisation is averaged over about 0.1 eV, and is negative since it favours the minority spin.", "Spins are opposed in all of the Fe–V pairs at 2.69 Å and in none of the V–V pairs at 2.80 Å.", "This is the lowest state found from 14 collinear starts. The list's distances and energies, per V or Fe atom, are from rougher runs with fewer k-points, on the structure relaxed from parallel spins. Some spins of a parallel start turned over by themselves, so there is no relaxed parallel state to compare with. The list leaves out further states, from +119 up."]}}